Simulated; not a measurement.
{"material": "amorphous SiO₂/largely crystalline HfO₂ with an oxide layer of 50% Ce and 50% Gd", "family": "dipole layers between amorphous silica and largely crystalline hafnia", "design": {"dopant": "Ce", "codopant": "Gd", "share": 50}, "added_cations_1e14_per_cm2": {"Ce": 3.63, "Gd": 3.63}, "method": "Learned potentials made this structure. NEP89 quenched the two films, and PET-MAD relaxed them, and then, with every mass set to 25 u, melted the middle of the stack at 5000 K, held it at 3200 K for 4.5 ps, cooled it to 1400 K in 9 ps and then to 100 K, and relaxed it. r²SCAN in VASP at 420 eV (PAW, Γ point, dipole correction) then relaxed it for up to 12 steps, towards 0.12 eV/Å. Atoms tagged 0 stayed where the potentials put them, and those tagged 2 moved as one body. A threshold shift is the vacuum step of a blank, which is the same stack with a layer of HfO₂, less this stack's. The learned potential is poor for open 4f shells, so it melted Y in place of Gd, and only the DFT relaxation tells the two apart. There Gd is trivalent, with its 4f electrons held in the core, so their levels are left out of the gap. Our DFT code has no PAW file of Eu, Gd or Yb with 4f in the core, so VASP calculated these cells. The undoped ones are our DFT code's.", "check_against_measurements": "This method missed its check: for six elements, differences between mean shifts were 0.32 V off, where 0.25 was allowed and predicting no change gives 0.44. That supports a large change's direction, and not its size. The other quantities are unchecked. No measured shift was compared for Ce. Measured with Gd alone, in other stacks: about −0.35 V from a cap of unknown dose, though +0.11 V without the gate's silicon overlayer (Caraveo-Frescas et al., Applied Physics Letters, 2012).", "limits": "There is no silicon channel, gate metal or fixed charge, and the layer was put at the interface by hand. The potentials have no explicit long-range electrostatics. PET-MAD's energies favour large dipoles more than r²SCAN's do, so it probably exaggerates differences between layers. The slab's free faces can set its gap. The melt's height is fixed by an assumed volume for each oxide, which the added thickness mostly repeats.", "note": "This is one small glass. Its step scatters from glass to glass by 0.6 to 1.2 V, depending on the layer, so only the mean of many is a prediction. A state's shares are of its weight inside VASP's PAW spheres, and another division would give other shares.", "zero_of_the_shifts": "The blank only adds HfO₂ to HfO₂, which should shift nothing, yet its vacuum step lies 0.26 ± 0.05 V from that of the stack with no layer, for an unknown cause. So the zero of these shifts is unsure by about that much, and those from the blank were mostly more negative than the measured ones.", "threshold_shift_of_all_cells_V": {"mean": -0.372, "standard_error": 0.061, "cells": 125, "mean_from_the_stack_with_no_layer": -0.116}, "r2SCAN": {"vacuum_step_hafnia_less_silica_eV": -1.291, "slab_gap_eV": 0.84, "highest_filled_state_shares": {"O": 0.94, "Si": 0.0, "Hf": 0.06, "Ce": 0.0, "Gd": 0.0}, "lowest_empty_state_shares": {"O": 0.01, "Si": 0.0, "Hf": 0.0, "Ce": 0.99, "Gd": 0.0}, "threshold_shift_V": -0.137, "largest_force_left_eV_per_angstrom": 0.147, "dopants": {"Ce": {"effective_coordination_number": 4.53, "oxygen_bond_angstrom": 2.207, "share_of_its_oxygens_on_Si": 0.56, "share_of_its_oxygens_on_Hf": 0.56}, "Gd": {"effective_coordination_number": 5.3, "oxygen_bond_angstrom": 2.292, "share_of_its_oxygens_on_Si": 0.45, "share_of_its_oxygens_on_Hf": 0.5}}, "Si_O_Si_bridges": 38, "oxygens_on_one_Si": 20, "O_O_bonds": 0}, "structure_from_the_learned_potentials": {"cell_angstrom": [10.5, 10.5, 30.0], "elements": "O Si Si Si O O O Si O O O Si Si O Si O Si Si Si O Si O O Si O O O Si Si O O O O O Si O O Si O O Si O O O O Si O O Si O O O O Si O Si O O O Si Si O O Si O O O O O O O O O O O O O O O Hf O O O Hf O O O Hf O O Hf O Hf O O O O Hf O O O Hf O O Hf O O Hf Hf Hf O O O Hf O Hf O O O O O Hf Hf Hf Hf O O O Hf Hf O O Hf O O O Hf Hf Hf O Hf O O O Ce O O O O O O O O Ce O Gd Gd O O Gd O O Gd Ce O Ce", "tags": "0011110000011011100100011010011000111010011111001101010011111000110111101221211111121212122121112112222112212112212122121212211112221222112122211111111111111111111111", "positions_angstrom": [[3.377, 3.662, 6.158], [4.443, 4.417, 7.141], [7.107, 6.525, 9.358], [2.276, 1.681, 10.921], [7.269, 7.552, 12.661], [1.175, 5.337, 14.434], [4.053, 10.207, 8.606], [3.452, 9.07, 7.603], [10.32, 10.194, 5.971], [0.429, 7.787, 7.254], [9.6, 4.135, 7.469], [1.656, 0.085, 13.352], [4.742, 10.346, 10.095], [0.727, 4.237, 5.514], [2.991, 7.373, 18.208], [2.417, 3.247, 10.576], [0.698, 8.149, 11.593], [1.226, 7.245, 8.603], [0.24, 4.218, 8.588], [5.746, 1.392, 18.616], [5.361, 7.169, 7.086], [0.87, 9.965, 8.426], [9.397, 2.346, 5.48], [8.132, 8.295, 11.516], [0.888, 1.175, 10.245], [4.699, 8.564, 6.699], [5.195, 2.511, 13.628], [9.644, 3.925, 5.882], [10.428, 0.563, 9.101], [9.664, 8.383, 12.13], [8.986, 0.111, 9.674], [4.219, 6.012, 7.019], [7.773, 5.666, 8.113], [6.551, 6.678, 6.094], [9.285, 3.4, 11.363], [8.252, 2.096, 11.176], [10.057, 3.714, 9.956], [0.819, 9.331, 6.926], [7.89, 5.914, 15.864], [2.749, 7.837, 8.441], [1.814, 3.294, 6.36], [8.123, 7.673, 10.028], [1.517, 9.449, 12.174], [10.199, 4.256, 19.409], [4.886, 3.513, 11.192], [1.705, 6.756, 13.854], [6.019, 4.172, 6.749], [0.948, 5.666, 8.699], [7.754, 0.639, 10.617], [6.246, 0.599, 10.013], [9.992, 1.498, 7.848], [7.787, 9.912, 11.735], [1.41, 1.772, 5.95], [3.739, 4.199, 10.222], [2.364, 9.515, 6.475], [7.235, 5.285, 6.604], [1.232, 6.81, 12.303], [0.95, 7.936, 14.694], [0.696, 7.897, 10.016], [6.653, 2.161, 14.304], [4.769, 3.834, 12.764], [4.112, 3.984, 8.666], [5.928, 7.349, 8.614], [10.37, 1.303, 6.266], [6.388, 5.825, 10.573], [7.725, 3.322, 14.099], [1.483, 3.366, 7.958], [4.834, 8.99, 10.928], [3.652, 0.894, 10.731], [5.59, 5.164, 13.207], [3.489, 5.704, 10.663], [8.346, 4.826, 5.487], [7.002, 0.658, 13.966], [3.414, 5.269, 22.702], [10.413, 0.018, 22.699], [4.38, 8.139, 17.913], [6.912, 7.796, 22.512], [3.076, 2.521, 17.842], [5.188, 1.226, 20.922], [3.426, 5.118, 20.524], [5.047, 6.263, 20.887], [2.096, 3.581, 20.089], [1.578, 1.173, 20.807], [10.414, 3.795, 24.088], [7.238, 6.787, 18.327], [8.662, 2.501, 24.459], [10.302, 3.712, 16.79], [1.663, 1.132, 22.982], [6.897, 9.676, 17.521], [5.162, 7.754, 24.467], [3.414, 3.793, 24.085], [4.438, 10.443, 16.61], [5.165, 1.13, 22.982], [5.829, 7.98, 15.289], [1.662, 6.248, 20.906], [3.149, 5.816, 18.64], [3.412, 2.542, 22.498], [1.437, 3.536, 13.625], [10.313, 9.254, 20.018], [1.667, 4.941, 24.519], [3.413, 0.015, 22.696], [8.663, 6.387, 22.999], [1.662, 2.501, 24.453], [2.003, 1.518, 12.564], [10.415, 2.538, 20.369], [8.664, 10.198, 24.516], [10.414, 5.271, 22.706], [0.326, 8.058, 16.612], [10.412, 9.05, 24.094], [5.221, 9.868, 18.816], [3.31, 0.053, 19.22], [5.163, 2.5, 24.454], [10.406, 2.546, 22.501], [6.843, 6.913, 20.287], [5.164, 4.94, 24.518], [0.085, 7.326, 20.188], [10.404, 7.798, 22.513], [8.661, 7.755, 24.474], [3.306, 7.122, 13.826], [6.912, 2.544, 22.499], [7.208, 4.6, 19.871], [8.663, 1.134, 22.984], [7.28, 7.768, 16.609], [5.166, 6.382, 22.995], [6.915, 3.793, 24.087], [8.734, 0.793, 15.958], [0.393, 1.571, 18.599], [0.87, 9.882, 17.166], [7.228, 1.192, 17.2], [3.413, 9.049, 24.091], [6.915, 5.269, 22.704], [1.664, 10.196, 24.513], [1.277, 10.254, 19.205], [5.162, 10.196, 24.514], [1.661, 7.754, 24.466], [8.665, 4.942, 24.52], [6.748, 2.692, 20.173], [3.514, 1.975, 20.02], [6.914, 9.048, 24.093], [4.731, 3.62, 20.106], [1.664, 6.384, 22.996], [6.914, 0.016, 22.699], [3.411, 7.794, 22.511], [8.782, 6.673, 20.819], [3.845, 1.76, 15.956], [8.983, 8.507, 15.822], [10.259, 6.789, 18.122], [3.236, 4.056, 13.185], [6.165, 8.758, 20.058], [0.267, 0.32, 14.16], [2.896, 10.385, 14.389], [8.614, 1.774, 20.77], [7.958, 2.638, 18.306], [7.728, 5.452, 13.685], [10.377, 3.093, 12.517], [4.895, 6.946, 11.676], [0.16, 1.417, 16.352], [8.568, 4.756, 11.875], [2.311, 7.286, 16.716], [8.736, 9.971, 14.081], [6.142, 2.254, 15.897], [1.938, 8.192, 19.117], [8.492, 4.82, 18.044], [3.86, 8.585, 15.426], [1.797, 2.525, 15.294], [1.403, 4.148, 17.898]]}, "structure_after_r2SCAN": {"cell_angstrom": [10.5, 10.5, 30.0], "elements": "O Si Si Si O O O Si O O O Si Si O Si O Si Si Si O Si O O Si O O O Si Si O O O O O Si O O Si O O Si O O O O Si O O Si O O O O Si O Si O O O Si Si O O Si O O O O O O O O O O O O O O O Hf O O O Hf O O O Hf O O Hf O Hf O O O O Hf O O O Hf O O Hf O O Hf Hf Hf O O O Hf O Hf O O O O O Hf Hf Hf Hf O O O Hf Hf O O Hf O O O Hf Hf Hf O Hf O O O Ce O O O O O O O O Ce O Gd Gd O O Gd O O Gd Ce O Ce", "tags": "0011110000011011100100011010011000111010011111001101010011111000110111101221211111121212122121112112222112212112212122121212211112221222112122211111111111111111111111", "positions_angstrom": [[3.377, 3.662, 6.158], [4.443, 4.417, 7.141], [7.091, 6.499, 9.358], [2.273, 1.585, 10.948], [7.405, 7.524, 12.746], [1.131, 5.124, 14.404], [4.053, 10.207, 8.606], [3.452, 9.07, 7.603], [10.32, 10.194, 5.971], [0.429, 7.787, 7.254], [9.6, 4.135, 7.469], [1.642, -0.093, 13.357], [4.748, 10.298, 10.096], [0.727, 4.237, 5.514], [3.02, 6.903, 18.179], [2.423, 3.148, 10.591], [0.725, 8.044, 11.59], [1.226, 7.245, 8.603], [0.24, 4.218, 8.588], [5.678, 1.008, 18.555], [5.361, 7.169, 7.086], [0.87, 9.965, 8.426], [9.397, 2.346, 5.48], [8.172, 8.232, 11.505], [0.87, 1.112, 10.29], [4.699, 8.564, 6.699], [5.184, 2.359, 13.615], [9.644, 3.925, 5.882], [10.428, 0.563, 9.101], [9.71, 8.359, 12.103], [8.987, 0.067, 9.64], [4.219, 6.012, 7.019], [7.773, 5.666, 8.113], [6.551, 6.678, 6.094], [9.293, 3.309, 11.338], [8.249, 2.029, 11.15], [10.077, 3.665, 9.95], [0.819, 9.331, 6.926], [7.825, 5.575, 15.831], [2.749, 7.837, 8.441], [1.814, 3.294, 6.36], [8.144, 7.601, 10.031], [1.634, 9.27, 12.184], [10.15, 3.678, 19.369], [4.878, 3.437, 11.185], [1.667, 6.543, 13.823], [6.019, 4.172, 6.749], [0.948, 5.666, 8.699], [7.755, 0.572, 10.589], [6.241, 0.548, 9.999], [9.992, 1.498, 7.848], [7.788, 9.833, 11.689], [1.41, 1.772, 5.95], [3.722, 4.124, 10.224], [2.364, 9.515, 6.475], [7.235, 5.285, 6.604], [1.176, 6.66, 12.28], [0.899, 7.683, 14.707], [0.707, 7.876, 10.015], [6.637, 1.978, 14.294], [4.744, 3.695, 12.769], [4.112, 3.984, 8.666], [5.928, 7.349, 8.614], [10.37, 1.303, 6.266], [6.376, 5.809, 10.588], [7.708, 3.137, 14.069], [1.483, 3.366, 7.958], [4.856, 8.939, 10.929], [3.652, 0.808, 10.777], [5.559, 5.021, 13.22], [3.446, 5.62, 10.694], [8.346, 4.826, 5.487], [6.98, 0.464, 13.975], [3.396, 4.596, 22.592], [10.395, -0.654, 22.589], [4.366, 7.771, 17.918], [6.895, 7.124, 22.402], [3.038, 2.108, 17.754], [5.124, 0.434, 20.767], [3.433, 4.553, 20.444], [5.048, 5.663, 20.797], [2.08, 3.031, 19.995], [1.555, 0.572, 20.73], [10.396, 3.122, 23.977], [7.248, 6.331, 18.308], [8.644, 1.829, 24.349], [10.272, 3.272, 16.737], [1.645, 0.459, 22.871], [6.84, 9.255, 17.587], [5.144, 7.081, 24.357], [3.396, 3.121, 23.974], [4.568, 10.146, 16.476], [5.147, 0.458, 22.871], [5.777, 7.645, 15.306], [1.641, 5.616, 20.797], [3.207, 5.326, 18.571], [3.394, 1.87, 22.388], [1.423, 3.312, 13.639], [10.245, 8.642, 19.853], [1.649, 4.269, 24.408], [3.395, -0.657, 22.586], [8.645, 5.714, 22.889], [1.645, 1.828, 24.342], [1.986, 1.359, 12.597], [10.37, 1.936, 20.289], [8.646, 9.525, 24.405], [10.396, 4.598, 22.596], [0.293, 7.566, 16.605], [10.394, 8.378, 23.984], [5.233, 9.472, 18.956], [3.255, -0.414, 19.034], [5.145, 1.828, 24.343], [10.388, 1.874, 22.39], [6.823, 6.39, 20.26], [5.146, 4.268, 24.407], [0.069, 6.741, 20.142], [10.386, 7.125, 22.402], [8.643, 7.082, 24.364], [3.264, 6.925, 13.825], [6.894, 1.872, 22.389], [7.137, 4.036, 19.774], [8.645, 0.462, 22.874], [7.207, 7.394, 16.658], [5.148, 5.71, 22.885], [6.897, 3.121, 23.977], [8.7, 0.346, 15.984], [0.374, 1.007, 18.558], [0.897, 9.363, 17.116], [7.117, 0.742, 17.115], [3.396, 8.377, 23.98], [6.897, 4.597, 22.594], [1.647, 9.524, 24.402], [1.247, 9.685, 19.144], [5.144, 9.524, 24.403], [1.643, 7.082, 24.356], [8.647, 4.27, 24.409], [6.739, 2.143, 20.085], [3.467, 1.415, 19.978], [6.896, 8.376, 23.983], [4.715, 3.0, 20.186], [1.646, 5.711, 22.885], [6.896, -0.656, 22.589], [3.393, 7.122, 22.4], [8.772, 6.047, 20.714], [3.83, 1.474, 15.899], [8.943, 8.07, 15.915], [10.375, 6.134, 18.063], [3.206, 3.868, 13.208], [6.146, 8.212, 20.057], [0.204, 0.051, 14.093], [2.829, 10.192, 14.464], [8.587, 1.173, 20.678], [7.956, 2.078, 18.258], [7.702, 5.286, 13.667], [10.371, 2.979, 12.502], [4.846, 6.886, 11.699], [0.171, 0.973, 16.318], [8.564, 4.658, 11.854], [2.318, 6.858, 16.692], [8.642, 9.609, 14.095], [6.129, 2.019, 15.893], [1.964, 7.663, 19.143], [8.431, 4.327, 17.969], [3.819, 8.313, 15.484], [1.812, 2.272, 15.279], [1.316, 3.776, 17.922]]}, "run_times": ["melt and quench of 2 cells with the learned potential PET-MAD, 64 runs (166 atoms): 2,301 to 6,951 s each on 4 vCPUs (AMD EPYC, Intel Xeon).", "r²SCAN relaxation in VASP, 128 runs (166 atoms): 1,410 to 22,341 s each on 16 vCPUs (AMD EPYC, Intel Xeon).", "HSE06 single point in VASP, 4 runs (166 atoms): 1,555 to 2,785 s each on 16 vCPUs (AMD EPYC, Intel Xeon)."]}